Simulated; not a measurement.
{"material": "Fm-3m LaSe(100) on P6₃/mmc Ru(10-10)", "family": "joints between two conductors", "design": {"substrate": "Ru", "film": "LaSe", "fit": 1}, "method": "One abrupt interface between two stoichiometric slabs in vacuum, at 0 K, with the film strained to the substrate. Indices are on the axes of each space group's standard setting. Each crystal was relaxed beforehand in r²SCAN+rVV10 in VASP. The learned potential PET-MAD ranked its faces and endings, and with D3 chose the arrangement, and but for magnetic metals and some other magnets set the film's thinning and inner displacements and each slab's far face, which DFT holds as they are. r²SCAN+rVV10 in our DFT code (PAW, 480 eV, dipole correction) relaxed up to 6 Å on each side of the interface, and the same atoms of each slab alone, for up to three pairs of endings. The values are those of the pair with the highest work of separation less the cost of its two cuts, which is the potential's less what the bare slabs gain in DFT.", "check_against_measurements": {"summary": "The works were compared with published values for 30 pairs. The 6 pairs of solid elements, whose values rest on estimated surface energies, were 0.27 J/m² off (root mean square), but the 24 of a metal on a carbide, nitride or boride, mostly measured as liquid drops and then raised by 28% (the median by which the solid metals' calculated surface energies exceed their liquids' measured surface tensions), were 1.3 J/m² too high on average, and their differences hardly beat predicting none (1.15 against 1.26 J/m²). The work functions of 41 faces, nearly all of elements, were 0.31 eV off, and 0.11 eV too low on average. Works between other compounds, and the distance, are unchecked. About a fifth of the library was added after this comparison: most of its magnets, ordered alloys and semimetals, every crystal of over 24 atoms, and those with Pr, Nd or a noble gas.", "properties": {"work of separation": {"bar": "missed, with an error in a change of 1.18 J/m², against a bar of 0.45 and 1.44 for predicting no change", "least_change_taken_as_resolved": "1.45 J/m²"}, "contact potential": {"bar": "missed, with an error in a change of 0.41 eV, against a bar of 0.30 and 0.82 for predicting no change", "least_change_taken_as_resolved": "0.45 eV"}}}, "warnings": ["Nothing tests how far the two crystals would react in time, or whether this interface could be grown. Other faces, endings or oxygen contents can give very different values."], "substrate": {"formula": "Ru", "space_group": "P6_3/mmc", "lattice_lengths_A": [2.699, 2.699, 4.267], "face": "(10-10)", "cells_in_the_ending": 1, "outer_planes_before_relaxing": "Ru, Ru at 0.8 Å, Ru at 2.3 Å", "bare_work_function_eV": 4.87}, "film": {"formula": "LaSe", "space_group": "Fm-3m", "lattice_lengths_A": [6.083, 6.083, 6.083], "face": "(100)", "cells_in_the_ending": 1, "outer_planes_before_relaxing": "LaSe, LaSe at 3.0 Å", "on_the_relaxed_bare_face": "each element's outermost atom lies at a depth of 0.0 Å for Se and 0.3 Å for La", "note": "The lattice lengths are the unstrained crystal's, and the bare levels the strained film's.", "bare_work_function_eV": 2.3}, "fit": "3 cells of LaSe(100) on 5 of Ru(10-10), with [011] along [0001], in 57.6 Å² and 74 atoms; the film is strained by +4.6% and −0.8% in the plane and −0.5% along its normal", "values": {"work_of_separation_J_per_m2": 3.03, "shortest_distance_across_A": 2.52, "contact_potential_eV": -2.57}, "standard_errors": {}, "definitions": {"work_of_separation_J_per_m2": "The energy to part the interface into two relaxed slabs, with the film still strained.", "shortest_distance_across_A": "The shortest distance between an atom of the substrate and one of the film.", "contact_potential_eV": "The film's work function less the substrate's, on the bare faces that join."}, "search": ["the learned potential PET-MAD, with D3's dispersion, relaxed 32 placings, and has a work of separation of 3.07 J/m² for this one", "Ru ends, before relaxing and in one cell of its face, in Ru, Ru at 0.8 Å, Ru at 2.3 Å", "LaSe ends, before relaxing and in one cell of its face, in LaSe, LaSe at 3.0 Å"], "other_endings": [], "bonding": "shortest distance across 2.52 Å (Se–Ru, the film's atom first); contacts within 1.17 times their covalent radii and 0.7 Å of both atoms' shortest: Se–Ru 6.9 per nm² at 2.52–2.63 Å, La–Ru 17.4 per nm² at 2.91–3.19 Å", "structure": {"cell_A": [[0.0, 4.267, 0.0], [-13.496, 0.0, 0.0], [0.0, 0.0, 34.56]], "symbols": "Ru Ru Ru Ru Ru Ru Ru Ru Ru Ru Ru Ru Ru Ru Ru Ru Ru Ru Ru Ru Ru Ru Ru Ru Ru Ru Ru Ru Ru Ru Ru Ru Ru Ru Ru Ru Ru Ru Ru Ru Ru Ru Ru Ru Ru Ru Ru Ru Ru Ru La Se La Se La Se La Se La Se La Se La Se La Se La Se La Se La Se La Se", "substrate_atoms": 50, "positions_from_the_learned_potential_A": [[-8.1, 3.2, 6.52], [-9.45, 1.06, 7.19], [-9.45, 3.2, 8.71], [-10.8, 1.06, 9.48], [-8.1, 3.2, 11.06], [-9.45, 1.07, 11.83], [-9.45, 3.2, 13.4], [-10.8, 1.06, 14.21], [-8.09, 3.2, 15.7], [-9.43, 1.06, 16.43], [-5.4, 3.2, 6.52], [-6.75, 1.06, 7.19], [-6.75, 3.2, 8.71], [-8.1, 1.06, 9.48], [-5.4, 3.2, 11.06], [-6.75, 1.07, 11.83], [-6.75, 3.2, 13.4], [-8.1, 1.07, 14.15], [-5.38, 3.2, 15.67], [-6.75, 1.07, 16.44], [-2.7, 3.2, 6.52], [-4.05, 1.06, 7.19], [-4.05, 3.2, 8.71], [-5.4, 1.06, 9.48], [-2.7, 3.2, 11.06], [-4.05, 1.07, 11.81], [-4.06, 3.2, 13.37], [-5.39, 1.07, 14.21], [-2.71, 3.2, 15.67], [-4.02, 1.07, 16.5], [-13.49, 3.2, 6.52], [-1.35, 1.06, 7.19], [-1.35, 3.2, 8.71], [-2.7, 1.06, 9.48], [-0.0, 3.2, 11.06], [-1.35, 1.06, 11.82], [-1.35, 3.2, 13.4], [-2.73, 1.07, 14.15], [-13.48, 3.2, 15.66], [-1.34, 1.06, 16.33], [-10.8, 3.2, 6.52], [-12.14, 1.06, 7.19], [-12.15, 3.2, 8.71], [-0.0, 1.06, 9.48], [-10.8, 3.2, 11.06], [-12.15, 1.07, 11.81], [-12.13, 3.2, 13.37], [-13.46, 1.07, 14.15], [-10.81, 3.2, 15.67], [-12.17, 1.06, 16.5], [-12.59, 1.07, 27.76], [-1.35, 3.21, 28.04], [-1.34, 3.21, 24.91], [-12.59, 1.07, 24.88], [-12.58, 1.07, 21.92], [-1.35, 3.2, 21.83], [-1.35, 3.21, 18.52], [-12.58, 1.07, 19.03], [-8.09, 1.07, 27.76], [-10.34, 3.21, 28.04], [-10.34, 3.21, 24.91], [-8.09, 1.07, 24.88], [-8.09, 1.07, 21.88], [-10.33, 3.2, 21.82], [-10.36, 3.2, 18.6], [-8.1, 1.07, 18.81], [-3.6, 1.07, 27.76], [-5.84, 3.21, 28.04], [-5.84, 3.21, 24.91], [-3.6, 1.07, 24.88], [-3.6, 1.07, 21.92], [-5.86, 3.2, 21.82], [-5.83, 3.2, 18.59], [-3.62, 1.07, 19.03]], "relaxed_positions_A": [[-8.1, 3.2, 6.52], [-9.45, 1.06, 7.19], [-9.45, 3.2, 8.71], [-10.8, 1.06, 9.48], [-8.1, 3.2, 11.06], [-9.45, 1.07, 11.82], [-9.45, 3.2, 13.4], [-10.79, 1.07, 14.19], [-8.1, 3.2, 15.7], [-9.42, 1.07, 16.45], [-5.4, 3.2, 6.52], [-6.75, 1.06, 7.19], [-6.75, 3.2, 8.71], [-8.1, 1.06, 9.48], [-5.4, 3.2, 11.06], [-6.75, 1.07, 11.82], [-6.75, 3.2, 13.4], [-8.1, 1.07, 14.17], [-5.39, 3.2, 15.65], [-6.78, 1.07, 16.45], [-2.7, 3.2, 6.52], [-4.05, 1.06, 7.19], [-4.05, 3.2, 8.71], [-5.4, 1.06, 9.48], [-2.7, 3.2, 11.06], [-4.05, 1.07, 11.81], [-4.06, 3.2, 13.38], [-5.41, 1.07, 14.19], [-2.71, 3.2, 15.67], [-4.03, 1.07, 16.49], [-13.49, 3.2, 6.52], [-1.35, 1.06, 7.19], [-1.35, 3.2, 8.71], [-2.7, 1.06, 9.48], [-0.0, 3.2, 11.06], [-1.35, 1.07, 11.81], [-1.35, 3.2, 13.4], [-2.7, 1.07, 14.16], [-13.49, 3.2, 15.67], [-1.35, 1.07, 16.34], [-10.8, 3.2, 6.52], [-12.14, 1.06, 7.19], [-12.15, 3.2, 8.71], [-0.0, 1.06, 9.48], [-10.8, 3.2, 11.06], [-12.15, 1.07, 11.81], [-12.14, 3.2, 13.38], [-13.49, 1.07, 14.16], [-10.81, 3.2, 15.65], [-12.17, 1.07, 16.49], [-12.6, 1.07, 27.7], [-1.35, 3.2, 27.98], [-1.35, 3.2, 24.85], [-12.6, 1.07, 24.82], [-12.58, 1.07, 21.86], [-1.35, 3.2, 21.77], [-1.35, 3.2, 18.55], [-12.62, 1.07, 18.97], [-8.1, 1.07, 27.7], [-10.35, 3.2, 27.98], [-10.35, 3.2, 24.85], [-8.1, 1.07, 24.82], [-8.1, 1.07, 21.79], [-10.33, 3.2, 21.75], [-10.4, 3.2, 18.53], [-8.1, 1.07, 18.72], [-3.6, 1.07, 27.7], [-5.85, 3.2, 27.98], [-5.85, 3.2, 24.85], [-3.6, 1.07, 24.82], [-3.61, 1.07, 21.86], [-5.86, 3.2, 21.75], [-5.79, 3.2, 18.53], [-3.58, 1.07, 18.97]], "largest_force_eV_per_A": 0.064}, "run_times": ["structure search with the learned potential PET-MAD and D3 (74 atoms): 105 s on 16 vCPUs (AMD EPYC).", "r²SCAN+rVV10 relaxation of a slab in our DFT code, 3 runs (24 to 74 atoms): 26 to 225 s each on 16 vCPUs (AMD EPYC).", "r²SCAN+rVV10 single point of a slab in our DFT code, 3 runs (24 to 74 atoms): 39 to 207 s each on 16 vCPUs (AMD EPYC)."]}